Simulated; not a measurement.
{"formula": "Li2PaTe3", "space_group": "C2/m", "property": "refractive index and optical absorption", "method": {"name": "r²SCAN+rVV10 by independent particles, moved to HSE06's gap, without excitons, local fields, phonons or spin–orbit coupling", "program": "dft", "known_error": "We have no test on magnets, and in our tests on 54 other crystals with direct gaps over 1.2 eV, it missed the refractive index measured below the gap by 3% on average."}, "notes": ["Spin–orbit coupling, which is left out, splits a partly filled f shell, and may change the gap and this spectrum markedly.", "The onsets share the error of HSE06's gap. We have no test on such magnets, and in our tests on four magnetic dioxides of actinides HSE06 missed the measured gap by 0.3 eV on average.", "The remaining notes are on the crystal's structure and ground state.", "Few compounds of Pa have been made, so a missing competing phase is likelier than usual.", "A partly filled 5f shell has several states in r²SCAN, and a calculation can end in one that is up to 0.1 eV per atom above the lowest, with another gap and another ranking of the magnetic orders.", "With moments on an open 5f shell, the gap in r²SCAN+rVV10 was typically one to two thirds of HSE06's in our tests, both without spin–orbit coupling, which may narrow them.", "With spin–orbit coupling a gap in r²SCAN+rVV10 is usually too narrow, so it needn't be nearer the real one than the gap without.", "r²SCAN+rVV10 can choose the wrong magnetic order, or give one to a crystal that really has none."], "caution": "Some of these results are doubtful; see the notes after them.", "values": {"refractive_index_at_long_wavelengths": 2.63, "electronic_permittivity": 6.9, "refractive_index_at_589_nm": 2.83, "refractive_index_at_589_nm_by_polarisation": {"perpendicular to the ab plane": 2.77, "along a": 2.86, "along b": 2.86}, "birefringence_at_long_wavelengths": 0.081, "birefringence_at_589_nm": 0.087, "abbe_number": null, "onset_of_direct_absorption_at_1_per_μm_eV": 1.99, "onset_above_band_gap_eV": 0.06, "onset_of_direct_absorption_at_10_per_μm_eV": 3.19, "direct_absorption_at_589_nm_per_μm": 1.8, "efficiency_of_an_ideal_solar_cell_0.5_μm_thick_by_direct_absorption_percent": 17.0}, "structure": {"cell": {"a": 7.544, "b": 13.073, "c": 7.406, "beta": 109.89}, "sites": [["Li", "2a", 0, 0, 0], ["Li", "2d", 0, 0.5, 0.5], ["Li", "4g", 0, 0.3274, 0], ["Pa", "4h", 0, 0.1661, 0.5], ["Te", "4i", 0.251, 0, 0.7583], ["Te", "8j", 0.2492, 0.1668, 0.2464]], "relaxed_in": "r²SCAN+rVV10", "starting_structure": "a calculated one from the Alexandria database"}, "ground_state": {"method": "r²SCAN+rVV10", "program": "dft", "energy_above_hull_meV_per_atom": 6, "magnetic_order": "antiferromagnetic"}, "notes_on_the_results": {"notes": ["Every transition is moved up by 1.17 eV, which makes the least direct gap 1.93 eV, as in HSE06. That is also its band gap.", "The transition across r²SCAN+rVV10's least direct gap is forbidden or nearly so: its Kane energy 2|p|²/m is under 0.01 eV. The first transition at that point whose mean Kane energy is 1 eV or more lies 1.89 eV higher.", "The polarisations' onsets lie close together: their spread, from where one reaches 1 per μm to where all do, is 0.07 eV.", "Up to 9 eV, the mean ε₂, smoothed by 0.1 eV, has peaks of 0.42 at 2.7 eV, 11 at 4.2 eV and 12 at 7.1 eV.", "Light of 589 nm lies above the direct gap, so the index there is the real part of a complex one, which we haven't tested and which can change fast with the wavelength. The mean index rises by 0.1718 from 656 to 486 nm, for an Abbe number of 10.6, which doesn't count, since the crystal absorbs at or near those wavelengths.", "Sunlight (AM1.5G) offers 16.2 mA/cm² above the band gap of 1.93 eV, of which a film 500 nm thick on a mirror, with no reflection at its front, absorbs 11.4. With only the radiative loss of a perfect absorber with that gap, a film's efficiency would be 17.0%. That is as uncertain as the absorption near the edge.", "The shift exceeds the gap that it corrects, so the strength of the absorption near the edge is uncertain. Where that absorption is strong, the index is uncertain too, even at long wavelengths. In a magnet one shift for all transitions is crude, and those within an ion's own shell, which colour many such crystals, are missing. With Pa, spin–orbit coupling could lower the edge by anything from almost nothing to about 1.2 eV, and no value from this spectrum is corrected for that. If p, d or f levels of Pa and Te form a band edge, spin–orbit coupling mixes them, which can brighten a weak or forbidden transition, though not one that parity forbids. r²SCAN+rVV10 misplaces the f levels of Pa, so the transitions from or to them are unreliable.", "The remaining notes are on the crystal's structure and ground state.", "The ground state's moments on protactinium are the spins alone, without the orbital moments that spin–orbit coupling brings. The real moments on protactinium, and their order, may be quite different, or they may vanish.", "The ground state's band edges weren't searched for again with spin–orbit coupling, so its gap with that may be too wide."]}, "run_times": {"this_property": ["HSE06 single point with band energies, 2 runs (24 atoms, 12 k-points, bands at 8 k-points, spin-polarised): 8.2 to 13 min each on 32 vCPUs.", "PBEsol+U single point, 2 runs (24 atoms, 4 k-points, spin-polarised): 45 s to 6.8 min each on 4 vCPUs (Intel Xeon).", "PBEsol+U search for the lowest filling of the orbitals (24 atoms, 4 k-points, spin-polarised, light settings): 7.0 min on 4 vCPUs (Intel Xeon).", "r²SCAN+rVV10 single point with independent-particle optics, 2 runs (24 atoms, 60 k-points, spin-polarised): 12 min (1 k-point for the optics, 86 empty bands) and 68 min (169 empty bands, k·p interpolation between the k-points) on 16 vCPUs (Intel Xeon).", "Together these used 33 vCPU-hours."]}}